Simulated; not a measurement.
{"formula": "Tl3Sc2PuS6", "space_group": "C2/m", "property": "magnetic ordering temperature, exchange couplings and magnons", "method": {"name": "r²SCAN fit to collinear orders' energies, with a classical Monte Carlo", "program": "The DFT code and UppASD 6.0.2", "known_error": "Our tests had too few crystals with such spins to give its error."}, "notes": ["These values belong to the calculated collinear order, which may well not be the real one, and another order would have others.", "The couplings are from the energies of collinear orders, with the relaxed crystal held. 10 runs were made, in cells of up to 24 atoms. The k-meshes have 30 to 45 points.", "The Curie–Weiss temperature is much rougher than an ordering temperature, and can have the wrong sign where couplings compete.", "With the same couplings, quantum spins S would have mean-field and Curie–Weiss temperatures (S + 1)/S times as large as these classical ones.", "The remaining notes are on the crystal's structure and ground state.", "A partly filled 5f shell has several states in r²SCAN, and a calculation can end in one that is up to 0.1 eV per atom above the lowest, with another gap and another ranking of the magnetic orders.", "r²SCAN puts the filled 5f levels of plutonium too high and the empty ones too low, so the real gap may be much wider than r²SCAN's.", "With spin–orbit coupling a gap in r²SCAN is usually too narrow, so it needn't be nearer the real one than the gap without.", "r²SCAN can choose the wrong magnetic order, or give one to a crystal that really has none."], "caution": "Some of these results are doubtful; see the notes after them.", "structure": {"cell": {"a": 6.797, "b": 11.695, "c": 7.78, "beta": 106.75}, "sites": [["Tl", "2a", 0, 0, 0], ["Tl", "4g", 0, 0.3361, 0], ["Sc", "4h", 0, 0.1664, 0.5], ["Pu", "2d", 0, 0.5, 0.5], ["S", "4i", 0.211, 0, 0.6896], ["S", "8j", 0.2403, 0.3243, 0.6933]], "relaxed_in": "r²SCAN", "starting_structure": "a calculated one from the Alexandria database"}, "values": {"neel_temperature_K": null}, "ground_state": {"method": "r²SCAN", "program": "dft", "energy_above_hull_meV_per_atom": 11, "magnetic_order": "antiferromagnetic", "kind_of_order_is_decided_in_this_method": false}, "notes_on_the_results": {"notes": ["The fit is too poor for any of the figures below to be given as a value. Such a misfit comes from couplings of more than two spins, from orbitals that are filled differently in different orders, or from longer couplings than could be fitted.", "They are fitted to E = −Σ J e·e over pairs of unit vectors, so a positive J favours parallel spins. There are 4 couplings, out to 8.7 Å, which take in those of longer bonds. Of the couplings, 3 are too small to tell from none, and taken as none. The fit misses the energies by 0.21 meV per spin, where those energies span 0.90 meV per spin. The spins are Pu 5.0 μB, by the orders' net moments. Spin–orbit coupling is left out, and the functional describes the f moments of Pu badly, so what follows may be far from the truth.", "The chief couplings in meV, each with the first atom's number of such neighbours and how their spins lie: Pu–Pu −0.28 (2 at 8.73 Å, opposed).", "All of one atom's couplings add up to: Pu +0.56 meV. In such a sum each counts as positive where it favours this order. In the model, parallel spins lie 0.56 meV per spin above this order, with the structure held.", "In the model this order is stable against every small turn, so no spiral, canting or other order lies lower.", "In a classical Monte Carlo (UppASD) it orders at 0.07 K, against 2.2 K in mean field. Its couplings of over a twentieth of the strongest join the spins only into chains. The Monte Carlo's figure then rests on what little holds the order together, and on the shape of the sample that was simulated, so it isn't given as a value. Whether and where the real crystal orders would also depend on quantum fluctuations and on the anisotropy, which is left out. The Curie–Weiss temperature is −2.2 K for these classical spins.", "Magnons, by UppASD's linear spin-wave theory without anisotropy: their band is 0.22 meV wide, and long waves travel at 0.30 km/s in the fastest direction. The long waves' speed in the slowest direction couldn't be settled. But the long waves depend too much on distant couplings for that to be given as a value.", "The remaining notes are on the crystal's structure and ground state.", "The ground state's moments on plutonium are the spins alone, without the orbital moments that spin–orbit coupling brings. The real moments on plutonium, and their order, may be quite different, or they may vanish.", "The magnetic order is undecided, since the lowest states are too close to rank with confidence.", "The gap depends on the order: in r²SCAN and on the same k-points, another state, with a net moment of 5.0 μB per formula unit, has a gap that is 0.12 eV narrower."]}, "run_times": {"this_property": ["r²SCAN single point, 10 runs (24 atoms, spin-polarised): from 21 s (30 k-points) to 7.8 min (36 k-points) on 16 vCPUs, summing to 19 min.", "UppASD, classical Heisenberg Monte Carlo temperature scan with the model's ground state and spin waves (2 spins and 2 couplings per cell, supercells of some thousands of spins): 28 s on 16 vCPUs (AMD EPYC).", "Together these used 5.3 vCPU-hours."]}}